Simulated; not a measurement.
{"formula": "RhAsO4", "space_group": "I4_1md", "property": "spontaneous polarisation and its reversal", "method": {"name": "r²SCAN, with a search for a non-polar structure from which the Berry phase could be followed, at 0 K", "program": "The DFT code, with our own scripts for that search", "known_error": "In our tests on eight crystals a second program repeated the reference's energy within about 4 meV per atom, but those references all had sound paths to their crystals, and lay less than 200 meV per atom above them."}, "notes": ["The reference was relaxed with its symmetry held, and is given with its own axes, origin and order of sites.", "References were sought only in the crystal's primitive cell. An antipolar order that needs a larger cell wasn't tried, and could lie far lower, even below the crystal."], "caution": "Some of these results are doubtful; see the notes after them.", "structure": {"cell": {"a": 6.349, "c": 5.949}, "sites": [["Rh", "4a", 0, 0, 0], ["As", "4a", 0, 0, 0.4879], ["O", "8b", 0, 0.1876, 0.2619], ["O", "8b", 0, 0.1899, 0.7242]], "relaxed_in": "r²SCAN", "starting_structure": "a calculated one from the Materials Project"}, "values": {"spontaneous_polarisation_μC_per_cm2": null, "switching_barrier_upper_bound_meV_per_atom": null, "polar_well_depth_upper_bound_meV_per_atom": null, "ideal_switching_field_upper_bound_MV_per_cm": null, "reference_energy_above_the_crystal_meV_per_atom": 433, "reference_structure": {"space_group": "I4_1/amd", "origin_choice": 2, "cell": {"a": 6.562, "c": 6.29}, "sites": [["Rh", "4a", 0, 0.75, 0.125], ["As", "4b", 0, 0.25, 0.375], ["O", "16h", 0, 0.059, 0.1874]]}}, "ground_state": {"method": "r²SCAN", "program": "dft", "energy_above_hull_meV_per_atom": 0, "magnetic_order": "none"}, "notes_on_the_results": {"notes": ["No polarisation or barrier is given. The reference is a non-polar structure halfway to the reversed crystal, but it has no gap, or one under 0.15 eV, in r²SCAN (whose gaps are usually too narrow). Each atom is taken straight to a nearby place of its kind in the reversed copy, so routes on which a group turns far, and most on which layers slide, aren't tried.", "The reference lies so high that it says little of how firmly the crystal is polar, and no depth is given for the polar well.", "The remaining notes are on the crystal's structure and ground state.", "In r²SCAN, a gap as narrow as this crystal's is often half the real one, or less."]}, "run_times": {"this_property": ["r²SCAN relaxation, 2 runs (12 atoms, 192 k-points): 20 s (9 steps) and 27 s (13 steps) on 4 vCPUs (AMD EPYC).", "r²SCAN relaxation, 2 runs (12 atoms): 6 s (256 k-points, 2 steps) and 9 s (6×6×6 k-mesh, 5 steps) on 16 vCPUs (AMD EPYC).", "r²SCAN single point, 2 runs (12 atoms): 9 s (8×8×8 k-mesh) and 14 s (9×9×9 k-mesh) on 4 vCPUs (AMD EPYC).", "Together these used 8.7 vCPU-minutes."]}}